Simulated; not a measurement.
{"formula": "BiP", "space_group": "C2/m", "property": "band gap", "method": {"name": "HSE06, without phonons or spin–orbit coupling, but for the values that name the coupling", "program": "dft", "known_error": "In our tests HSE06 closed several narrow gaps, of up to 0.3 eV, and an optical one of 0.75 eV. A zero can also be false where the real crystal has a lower symmetry."}, "caution": "The crystal's structure or ground state is in some doubt; see the notes after the results.", "structure": {"cell": {"a": 12.719, "b": 3.267, "c": 5.579, "beta": 104.54}, "sites": [["Bi", "4i", 0.1203, 0, 0.4568], ["P", "4i", 0.1901, 0, 0.9692]], "relaxed_in": "r²SCAN+rVV10", "starting_structure": "a calculated one from the Alexandria database"}, "values": {"band_gap_eV": 0.0, "band_gap_with_spin_orbit_eV": 0.0}, "ground_state": {"method": "r²SCAN+rVV10", "program": "dft", "energy_above_hull_meV_per_atom": 77, "band_gap_eV": 0.0, "band_gap_with_spin_orbit_eV": 0.0, "magnetic_order": "none"}, "notes_on_the_results": {"notes": ["When HSE06 is made self-consistent with spin–orbit coupling, there is still no gap.", "The remaining notes are on the crystal's structure and ground state.", "The crystal's relaxation began in space group P-1 with 4 atoms in the primitive cell, and ended within 0.03 Å of the higher symmetry of space group C2/m.", "Another structure of this formula, one built by analogy with a form of BiSb, in space group R3m, lies 15 meV per atom below the crystal."]}, "run_times": {"this_property": ["HSE06 single point with band energies (4 atoms, 144 k-points, bands at 7 k-points): 13 s on 16 vCPUs (AMD EPYC).", "r²SCAN+SOC single point with band energies (4 atoms, 250 k-points, with a search for the band edges over many further k-points): 11 s on 16 vCPUs (AMD EPYC).", "HSE06+SOC single point with band energies (4 atoms, 144 k-points, bands at 5 k-points): 72 s on 16 vCPUs (AMD EPYC).", "r²SCAN single point (4 atoms, 84 k-points): 6 s on 4 vCPUs (AMD EPYC).", "r²SCAN single point (4 atoms, 1,836 k-points): 18 s on 16 vCPUs (AMD EPYC).", "r²SCAN single point with band energies (4 atoms, 420 k-points, bands at 934 k-points): 11 s on 16 vCPUs (AMD EPYC).", "Together these used 34 vCPU-minutes."]}}